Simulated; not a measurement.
{"series": "P_S in monolayer MoS₂", "what_changes": "the biaxial strain", "about": "These values are gathered from the members' own records, and the series may have further members that aren't given here. A pair of members is compared in the methods that have both. The methods disagree on it if two put it in opposite orders, each by more than any stated margin, and it's otherwise too close to tell if one is within that margin. Signs are counted likewise. A percentage is null where the mean size is within the margin. Agreement between methods doesn't show that they're right.", "quantities": [{"quantity": "the neutral defect's formation energy, with every element from its own phase, in eV", "methods_and_checks": ["Plane-wave DFT, of single defects or pairs in free-standing monolayers, in cells of 72 to 252 sites at Γ, with no spin–orbit coupling. Each charge's lowest shape and spin was searched for, and charged cells are corrected to a lone defect. HSE06, r²SCAN+rVV10 and rev-vdW-DF2 are relaxed on their own lattices. The screened hybrid, whose exact exchange follows the sheet's screening, is a single point on HSE06's structure. X_Y is X on a site of Y, v a vacancy, ad an adatom and i an interstitial. The levels missed their lab check, by about 15% of the gap against 12 that were measured on substrates, and ordered those no better than chance. HSE06's type of doping was right in 24 of 26 cases. No formation energy was checked against a measurement."], "members": [{"member": "-2%", "HSE06": 2.22, "r²SCAN+rVV10": 2.2, "rev-vdW-DF2": 2.05}, {"member": "0%", "HSE06": 2.08, "r²SCAN+rVV10": 2.07, "rev-vdW-DF2": 2.02}, {"member": "+2%", "HSE06": 1.93, "r²SCAN+rVV10": 1.91, "rev-vdW-DF2": 1.85}, {"member": "+4%", "HSE06": 1.78, "r²SCAN+rVV10": 1.73, "rev-vdW-DF2": 1.68}], "agreement": {"margin": 0.1, "all methods": {"on_each_member's_sign": {"agree": 4, "disagree": 0}, "on_each_pair's_order": {"agree": 5, "disagree": 0, "too_close_to_tell": 1}}, "r²SCAN+rVV10 against HSE06": {"on_each_member's_sign": {"agree": 4, "disagree": 0}, "on_each_pair's_order": {"agree": 6, "disagree": 0}, "mean_difference": -0.025, "mean_absolute_difference_as_percent_of_the_mean_size": 1.2, "mean_absolute_difference_in_changes_between_members_as_percent_of_their_mean_size": 8.2}, "rev-vdW-DF2 against HSE06": {"on_each_member's_sign": {"agree": 4, "disagree": 0}, "on_each_pair's_order": {"agree": 5, "disagree": 0, "too_close_to_tell": 1}, "mean_difference": -0.103, "mean_absolute_difference_as_percent_of_the_mean_size": 5.1, "mean_absolute_difference_in_changes_between_members_as_percent_of_their_mean_size": 23.8}}}, {"quantity": "the (+1/0) level, in eV above the middle of each method's own gap", "methods_and_checks": ["Plane-wave DFT, of single defects or pairs in free-standing monolayers, in cells of 72 to 252 sites at Γ, with no spin–orbit coupling. Each charge's lowest shape and spin was searched for, and charged cells are corrected to a lone defect. HSE06, r²SCAN+rVV10 and rev-vdW-DF2 are relaxed on their own lattices. The screened hybrid, whose exact exchange follows the sheet's screening, is a single point on HSE06's structure. X_Y is X on a site of Y, v a vacancy, ad an adatom and i an interstitial. The levels missed their lab check, by about 15% of the gap against 12 that were measured on substrates, and ordered those no better than chance. HSE06's type of doping was right in 24 of 26 cases. No formation energy was checked against a measurement."], "members": [{"member": "-2%", "note": "HSE06's gap is 2.50 eV. The defect overlaps its images, so this value depends on the cell's size.", "HSE06": -1.47, "screened hybrid": -1.4}, {"member": "0%", "note": "HSE06's gap is 2.22 eV. At the charge +1 the carrier is lower when spread over the cell in HSE06, where a higher state that holds it is counted.", "HSE06": -1.49, "screened hybrid": -1.43, "r²SCAN+rVV10": -1.21, "rev-vdW-DF2": -1.22}, {"member": "+2%", "note": "HSE06's gap is 1.75 eV. At the charge +1 the carrier is lower when spread over the cell in HSE06, where a higher state that holds it is counted.", "HSE06": -1.2, "screened hybrid": -1.14, "r²SCAN+rVV10": -0.94, "rev-vdW-DF2": -0.94}, {"member": "+4%", "note": "HSE06's gap is 1.29 eV. At the charge +1, r²SCAN+rVV10 has another shape or spin than HSE06, and rev-vdW-DF2 starts from that. At the charge +1 the carrier is lower when spread over the cell in r²SCAN+rVV10, where a higher state that holds it is counted.", "HSE06": -0.93, "screened hybrid": -0.87, "r²SCAN+rVV10": -1.16}], "agreement": {"margin": 0.1, "all methods": {"on_each_member's_sign": {"agree": 4, "disagree": 0}, "on_each_pair's_order": {"agree": 3, "disagree": 1, "too_close_to_tell": 2}}, "screened hybrid against HSE06": {"on_each_member's_sign": {"agree": 4, "disagree": 0}, "on_each_pair's_order": {"agree": 5, "disagree": 0, "too_close_to_tell": 1}, "mean_difference": 0.0625, "mean_absolute_difference_as_percent_of_the_mean_size": 4.9, "mean_absolute_difference_in_changes_between_members_as_percent_of_their_mean_size": 1.5}, "r²SCAN+rVV10 against HSE06": {"on_each_member's_sign": {"agree": 3, "disagree": 0}, "on_each_pair's_order": {"agree": 1, "disagree": 1, "too_close_to_tell": 1}, "mean_difference": 0.103, "mean_absolute_difference_as_percent_of_the_mean_size": 21.3, "mean_absolute_difference_in_changes_between_members_as_percent_of_their_mean_size": 91.1}, "rev-vdW-DF2 against HSE06": {"on_each_member's_sign": {"agree": 2, "disagree": 0}, "on_each_pair's_order": {"agree": 1, "disagree": 0}, "mean_difference": 0.265, "mean_absolute_difference_as_percent_of_the_mean_size": 19.7, "mean_absolute_difference_in_changes_between_members_as_percent_of_their_mean_size": 3.4}}}, {"quantity": "the (0/-1) level, in eV above the middle of each method's own gap", "methods_and_checks": ["Plane-wave DFT, of single defects or pairs in free-standing monolayers, in cells of 72 to 252 sites at Γ, with no spin–orbit coupling. Each charge's lowest shape and spin was searched for, and charged cells are corrected to a lone defect. HSE06, r²SCAN+rVV10 and rev-vdW-DF2 are relaxed on their own lattices. The screened hybrid, whose exact exchange follows the sheet's screening, is a single point on HSE06's structure. X_Y is X on a site of Y, v a vacancy, ad an adatom and i an interstitial. The levels missed their lab check, by about 15% of the gap against 12 that were measured on substrates, and ordered those no better than chance. HSE06's type of doping was right in 24 of 26 cases. No formation energy was checked against a measurement."], "members": [{"member": "-2%", "note": "HSE06's gap is 2.50 eV.", "HSE06": -0.63, "screened hybrid": -0.57, "r²SCAN+rVV10": -0.51, "rev-vdW-DF2": -0.41}, {"member": "0%", "note": "HSE06's gap is 2.22 eV.", "HSE06": -0.36, "screened hybrid": -0.33, "r²SCAN+rVV10": -0.29, "rev-vdW-DF2": -0.33}, {"member": "+2%", "note": "HSE06's gap is 1.75 eV.", "HSE06": -0.19, "screened hybrid": -0.18, "r²SCAN+rVV10": -0.14, "rev-vdW-DF2": -0.16}, {"member": "+4%", "note": "HSE06's gap is 1.29 eV.", "HSE06": -0.04, "screened hybrid": -0.04, "r²SCAN+rVV10": 0.02, "rev-vdW-DF2": 0.0}], "agreement": {"margin": 0.1, "all methods": {"on_each_member's_sign": {"agree": 3, "disagree": 0, "too_close_to_tell": 1}, "on_each_pair's_order": {"agree": 5, "disagree": 0, "too_close_to_tell": 1}}, "screened hybrid against HSE06": {"on_each_member's_sign": {"agree": 3, "disagree": 0, "too_close_to_tell": 1}, "on_each_pair's_order": {"agree": 6, "disagree": 0}, "mean_difference": 0.025, "mean_absolute_difference_as_percent_of_the_mean_size": 8.2, "mean_absolute_difference_in_changes_between_members_as_percent_of_their_mean_size": 10.3}, "r²SCAN+rVV10 against HSE06": {"on_each_member's_sign": {"agree": 3, "disagree": 0, "too_close_to_tell": 1}, "on_each_pair's_order": {"agree": 6, "disagree": 0}, "mean_difference": 0.075, "mean_absolute_difference_as_percent_of_the_mean_size": 24.6, "mean_absolute_difference_in_changes_between_members_as_percent_of_their_mean_size": 11.3}, "rev-vdW-DF2 against HSE06": {"on_each_member's_sign": {"agree": 3, "disagree": 0, "too_close_to_tell": 1}, "on_each_pair's_order": {"agree": 5, "disagree": 0, "too_close_to_tell": 1}, "mean_difference": 0.08, "mean_absolute_difference_as_percent_of_the_mean_size": 26.2, "mean_absolute_difference_in_changes_between_members_as_percent_of_their_mean_size": 29.9}}}]}